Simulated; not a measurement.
{"formula": "Ca2PdAg", "space_group": "P4/mmm", "property": "Bader charges", "method": {"name": "r²SCAN, with Bader's analysis of the density", "program": "our DFT code", "known_error": "In our tests on over 100 crystals, our DFT code's and VASP's mean charges of an element differed by 0.01 e in the median, and by about 0.3 e at most, in perchlorates, where our DFT code's match a calculation with all the electrons."}, "notes": ["A Bader charge is not an oxidation state: in a salt it's usually smaller, and in an alloy it also counts how the atoms share the space.", "Our own script averages the atoms' charges, and gives any maximum of the density on a bond between two like atoms of a non-metal or metalloid to those atoms.", "Electrons between the atoms, as in an electride, count as an atom's unless the density has a maximum there."], "caution": "The crystal's structure or ground state is in some doubt; see the notes after the results.", "values": {"mean_charges_e": {"Ca": 1.34, "Pd": -1.51, "Ag": -1.16}, "mean_basin_volumes_Å3": {"Ca": 14.3, "Pd": 31.6, "Ag": 32.8}}, "structure": {"cell": {"a": 3.587, "c": 7.238}, "sites": [["Ca", "2g", 0, 0, 0.2345], ["Pd", "1c", 0.5, 0.5, 0], ["Ag", "1d", 0.5, 0.5, 0.5]], "relaxed_in": "r²SCAN", "starting_structure": "a calculated one from the Alexandria database"}, "ground_state": {"method": "r²SCAN", "program": "our DFT code", "energy_above_hull_meV_per_atom": 24, "magnetic_order": "none"}, "notes_on_the_results": {"notes": ["The remaining notes are on the crystal's structure and ground state.", "The crystal lies 24 meV per atom above another structure of this formula, one from Alexandria in space group P2_1/m."]}, "run_times": {"this_property": ["Our DFT code, r²SCAN single point with Bader charges (4 atoms, 2,250 k-points): 31 s on 4 vCPUs (Intel Xeon)."]}}